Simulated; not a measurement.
{"material": "amorphous SiO₂/largely crystalline HfO₂ with an oxide layer of 75% Sr and 25% Eu", "family": "dipole layers between amorphous silica and largely crystalline hafnia", "design": {"dopant": "Eu", "codopant": "Sr", "share": 75}, "added_cations_1e14_per_cm2": {"Eu": 1.81, "Sr": 5.44}, "method": "Learned potentials made this structure. NEP89 quenched the two films, and PET-MAD relaxed them, and then, with every mass set to 25 u, melted the middle of the stack at 5000 K, held it at 3200 K for 4.5 ps, cooled it to 1400 K in 9 ps and then to 100 K, and relaxed it. r²SCAN in VASP at 420 eV (PAW, Γ point, dipole correction) then relaxed it for up to 12 steps, towards 0.12 eV/Å. Atoms tagged 0 stayed where the potentials put them, and those tagged 2 moved as one body. A threshold shift is the vacuum step of a blank, which is the same stack with a layer of HfO₂, less this stack's. The learned potential is poor for open 4f shells, so it melted Y in place of Eu, and only the DFT relaxation tells the two apart. There Eu is trivalent, with its 4f electrons held in the core, so their levels are left out of the gap. Our DFT code has no PAW file of Eu, Gd or Yb with 4f in the core, so VASP calculated these cells. The undoped ones are our DFT code's.", "check_against_measurements": "This method missed its check: for six elements, differences between mean shifts were 0.32 V off, where 0.25 was allowed and predicting no change gives 0.44. That supports a large change's direction, and not its size. The other quantities are unchecked. No measured shift was compared for Eu. Measured with Sr alone, in other stacks: the most negative of five caps of unknown dose (Kirsch et al., Applied Physics Letters, 2008), whose shifts were 0.25 to 0.6 V in size (Sivasubramani et al., VLSI Symposium 2007).", "limits": "There is no silicon channel, gate metal or fixed charge, and the layer was put at the interface by hand. The potentials have no explicit long-range electrostatics. PET-MAD's energies favour large dipoles more than r²SCAN's do, so it probably exaggerates differences between layers. The slab's free faces can set its gap. The melt's height is fixed by an assumed volume for each oxide, which the added thickness mostly repeats.", "note": "This is one small glass. Its step scatters from glass to glass by 0.6 to 1.2 V, depending on the layer, so only the mean of many is a prediction. A state's shares are of its weight inside VASP's PAW spheres, and another division would give other shares.", "zero_of_the_shifts": "The blank only adds HfO₂ to HfO₂, which should shift nothing, yet its vacuum step lies 0.26 ± 0.05 V from that of the stack with no layer, for an unknown cause. So the zero of these shifts is unsure by about that much, and those from the blank were mostly more negative than the measured ones.", "threshold_shift_of_all_cells_V": {"mean": -1.008, "standard_error": 0.083, "cells": 128, "mean_from_the_stack_with_no_layer": -0.743}, "r2SCAN": {"vacuum_step_hafnia_less_silica_eV": -0.993, "slab_gap_eV": 4.087, "highest_filled_state_shares": {"Si": 0.01, "O": 0.95, "Hf": 0.01, "Sr": 0.01, "Eu": 0.02}, "lowest_empty_state_shares": {"Si": 0.0, "O": 0.15, "Hf": 0.85, "Sr": 0.0, "Eu": 0.0}, "threshold_shift_V": -0.534, "largest_force_left_eV_per_angstrom": 0.075, "dopants": {"Eu": {"effective_coordination_number": 4.76, "oxygen_bond_angstrom": 2.267, "share_of_its_oxygens_on_Si": 0.5, "share_of_its_oxygens_on_Hf": 0.5}, "Sr": {"effective_coordination_number": 5.95, "oxygen_bond_angstrom": 2.538, "share_of_its_oxygens_on_Si": 0.52, "share_of_its_oxygens_on_Hf": 0.58}}, "Si_O_Si_bridges": 42, "oxygens_on_one_Si": 12, "O_O_bonds": 0}, "structure_from_the_learned_potentials": {"cell_angstrom": [10.5, 10.5, 29.0], "elements": "Si Si O O Si O Si O Si Si O O O O O O Si O O Si O O Si O O O O O Si O O O O Si O O Si Si O O Si O Si Si O O Si Si O O O O O O Si O O O O O O O Si O O Si O Si Si O O Si O O O Hf Hf O Hf Hf O Hf Hf O O O O O O Hf O O O O O O O O O Hf Hf O O O Hf Hf O O O Hf O O O O Hf O Hf O O Hf Hf O Hf Hf Hf Hf O O O O O Hf O Hf O O O O O Hf O O O Hf Sr Sr O O O O Eu Sr O O O Sr Sr O O Sr Eu", "tags": "10101111000111100010000110110000000110011110001110101001110001100001000111221222111212212211122122212112111212222121112212112121112222112121112211111111111111111", "positions_angstrom": [[9.143, 5.643, 13.609], [3.743, 7.962, 6.266], [8.1, 6.057, 12.449], [6.683, 7.696, 8.161], [0.45, 7.334, 15.401], [1.232, 7.723, 9.666], [6.956, 10.042, 11.774], [2.732, 5.645, 9.369], [7.82, 4.75, 7.319], [2.595, 2.684, 7.596], [5.491, 1.182, 6.433], [6.898, 2.745, 15.644], [3.298, 0.567, 13.528], [5.878, 0.233, 12.801], [6.28, 9.888, 10.315], [7.615, 5.301, 8.838], [2.109, 6.927, 8.576], [10.08, 1.79, 8.432], [6.299, 6.738, 10.649], [6.416, 6.373, 9.046], [4.412, 10.348, 8.395], [3.906, 3.559, 7.915], [4.159, 0.345, 6.858], [8.293, 0.465, 11.761], [7.4, 8.585, 12.28], [9.396, 4.462, 7.156], [4.085, 5.23, 12.528], [4.267, 0.877, 10.855], [6.806, 7.455, 6.55], [1.114, 6.364, 7.444], [6.284, 1.548, 8.929], [2.072, 2.208, 9.032], [2.573, 7.153, 5.414], [4.028, 4.717, 9.036], [5.128, 5.672, 8.383], [1.783, 7.347, 14.476], [0.098, 8.844, 9.33], [6.64, 1.864, 7.364], [7.368, 5.939, 6.294], [2.242, 3.626, 11.844], [8.438, 3.093, 15.421], [10.439, 4.891, 13.077], [9.867, 0.008, 11.686], [9.496, 8.738, 6.622], [3.752, 9.564, 5.966], [1.523, 3.654, 6.922], [4.459, 1.025, 12.509], [0.788, 1.244, 9.362], [4.513, 3.917, 10.333], [0.493, 5.216, 5.226], [5.832, 6.915, 13.472], [6.892, 3.44, 7.087], [8.312, 4.647, 14.653], [9.544, 8.254, 8.183], [1.056, 6.641, 5.852], [9.856, 9.194, 10.712], [0.975, 10.174, 8.931], [0.266, 1.211, 10.914], [3.296, 7.754, 7.831], [2.926, 1.389, 6.705], [8.011, 1.134, 6.966], [10.478, 10.388, 13.138], [3.831, 3.822, 11.798], [10.473, 7.84, 5.669], [5.292, 7.533, 5.934], [9.605, 1.288, 6.938], [10.063, 10.273, 6.556], [5.275, 0.457, 9.625], [0.107, 3.94, 6.218], [7.954, 8.522, 6.079], [10.096, 2.412, 5.83], [6.801, 7.044, 12.212], [3.629, 2.198, 19.48], [8.972, 9.398, 19.743], [1.889, 4.025, 21.957], [8.609, 0.524, 23.338], [2.452, 3.665, 16.386], [4.607, 7.529, 21.763], [3.362, 0.526, 23.348], [6.023, 2.275, 22.238], [4.113, 7.467, 18.168], [0.069, 9.247, 18.346], [10.489, 2.119, 17.955], [9.86, 4.028, 21.752], [8.991, 5.446, 19.287], [9.859, 0.527, 21.756], [4.658, 2.279, 23.714], [6.666, 0.225, 18.105], [4.608, 0.53, 21.76], [0.776, 5.776, 22.238], [0.239, 8.789, 16.141], [6.698, 7.565, 18.15], [9.517, 0.38, 17.612], [9.857, 7.527, 21.753], [1.888, 7.528, 21.958], [3.791, 2.276, 15.994], [9.906, 2.278, 23.712], [7.466, 9.277, 23.762], [7.466, 5.772, 23.767], [5.316, 9.164, 18.313], [6.023, 9.276, 22.24], [0.39, 6.024, 16.393], [5.49, 5.845, 16.344], [2.216, 2.276, 23.774], [7.91, 7.587, 19.759], [7.802, 0.572, 19.666], [3.708, 5.715, 19.924], [2.217, 9.276, 23.773], [6.475, 9.184, 20.165], [3.361, 7.526, 23.35], [7.138, 0.526, 21.947], [4.608, 4.033, 21.763], [1.888, 0.526, 21.96], [1.186, 9.322, 20.161], [0.775, 2.276, 22.242], [6.532, 2.233, 20.174], [5.192, 5.736, 18.349], [6.697, 4.285, 18.209], [9.907, 9.272, 23.713], [8.612, 7.522, 23.339], [7.73, 3.958, 19.834], [7.465, 2.273, 23.761], [2.508, 0.6, 19.846], [2.81, 7.565, 19.797], [0.774, 9.275, 22.241], [0.253, 5.948, 18.425], [7.138, 4.026, 21.948], [1.602, 0.393, 18.056], [8.92, 2.321, 19.334], [1.104, 2.222, 20.073], [7.135, 7.524, 21.954], [3.361, 4.026, 23.349], [9.907, 5.773, 23.71], [8.611, 4.023, 23.337], [1.247, 5.774, 20.166], [1.153, 2.124, 16.11], [4.658, 5.777, 23.724], [3.745, 4.296, 17.892], [2.215, 5.776, 23.769], [2.659, 3.955, 19.717], [1.473, 7.603, 18.324], [6.522, 5.858, 20.177], [4.66, 9.278, 23.719], [6.021, 5.774, 22.246], [0.78, 2.357, 13.269], [4.27, 7.566, 15.246], [1.205, 4.005, 18.165], [9.542, 7.019, 14.49], [3.756, 9.481, 19.604], [9.259, 3.37, 16.823], [1.99, 5.644, 12.981], [7.984, 5.964, 16.7], [4.388, 9.742, 16.59], [2.574, 4.583, 14.726], [4.668, 2.662, 12.65], [5.553, 4.39, 14.366], [9.018, 10.296, 15.062], [9.388, 7.549, 18.213], [9.212, 2.079, 14.477], [5.523, 2.283, 17.614], [2.774, 0.456, 15.764]]}, "structure_after_r2SCAN": {"cell_angstrom": [10.5, 10.5, 29.0], "elements": "Si Si O O Si O Si O Si Si O O O O O O Si O O Si O O Si O O O O O Si O O O O Si O O Si Si O O Si O Si Si O O Si Si O O O O O O Si O O O O O O O Si O O Si O Si Si O O Si O O O Hf Hf O Hf Hf O Hf Hf O O O O O O Hf O O O O O O O O O Hf Hf O O O Hf Hf O O O Hf O O O O Hf O Hf O O Hf Hf O Hf Hf Hf Hf O O O O O Hf O Hf O O O O O Hf O O O Hf Sr Sr O O O O Eu Sr O O O Sr Sr O O Sr Eu", "tags": "10101111000111100010000110110000000110011110001110101001110001100001000111221222111212212211122122212112111212222121112212112121112222112121112211111111111111111", "positions_angstrom": [[9.395, 5.816, 13.46], [3.743, 7.962, 6.266], [8.318, 6.16, 12.303], [6.683, 7.696, 8.161], [0.622, 7.618, 15.202], [1.244, 7.733, 9.661], [6.983, 10.06, 11.717], [2.738, 5.649, 9.384], [7.82, 4.75, 7.319], [2.595, 2.684, 7.596], [5.491, 1.182, 6.433], [7.259, 2.862, 15.55], [3.32, 0.757, 13.402], [5.902, 0.213, 12.767], [6.256, 9.866, 10.288], [7.615, 5.301, 8.838], [2.109, 6.927, 8.576], [10.08, 1.79, 8.432], [6.349, 6.758, 10.638], [6.416, 6.373, 9.046], [4.412, 10.348, 8.395], [3.906, 3.559, 7.915], [4.159, 0.345, 6.858], [8.279, 0.537, 11.648], [7.502, 8.632, 12.198], [9.396, 4.462, 7.156], [4.39, 5.302, 12.388], [4.301, 0.943, 10.822], [6.806, 7.455, 6.55], [1.114, 6.364, 7.444], [6.284, 1.548, 8.929], [2.072, 2.208, 9.032], [2.573, 7.153, 5.414], [4.028, 4.717, 9.036], [5.128, 5.672, 8.383], [1.939, 7.683, 14.27], [0.101, 8.845, 9.328], [6.64, 1.864, 7.364], [7.368, 5.939, 6.294], [2.488, 3.685, 11.974], [8.777, 3.301, 15.32], [10.729, 5.102, 12.973], [9.838, 0.027, 11.668], [9.496, 8.738, 6.622], [3.752, 9.564, 5.966], [1.523, 3.654, 6.922], [4.56, 1.113, 12.447], [0.795, 1.233, 9.347], [4.589, 3.876, 10.267], [0.493, 5.216, 5.226], [6.059, 6.948, 13.465], [6.892, 3.44, 7.087], [8.598, 4.802, 14.512], [9.544, 8.254, 8.183], [1.056, 6.641, 5.852], [9.861, 9.208, 10.699], [0.983, 10.168, 8.906], [0.286, 1.2, 10.897], [3.296, 7.754, 7.831], [2.926, 1.389, 6.705], [8.011, 1.134, 6.966], [10.404, 10.402, 13.129], [4.067, 3.862, 11.789], [10.473, 7.84, 5.669], [5.292, 7.533, 5.934], [9.605, 1.288, 6.938], [10.063, 10.273, 6.556], [5.282, 0.46, 9.609], [0.107, 3.94, 6.218], [7.954, 8.522, 6.079], [10.096, 2.412, 5.83], [6.957, 7.08, 12.156], [3.954, 2.397, 19.291], [9.318, 9.595, 19.57], [2.261, 4.234, 21.713], [8.981, 0.732, 23.095], [2.858, 3.948, 16.229], [4.979, 7.738, 21.52], [3.734, 0.735, 23.105], [6.395, 2.484, 21.995], [4.491, 7.66, 17.997], [0.39, 9.46, 18.164], [10.878, 2.388, 17.793], [10.232, 4.237, 21.509], [9.335, 5.682, 19.106], [10.231, 0.735, 21.513], [5.03, 2.488, 23.471], [7.068, 0.393, 17.85], [4.98, 0.738, 21.517], [1.148, 5.985, 21.995], [0.384, 9.045, 15.993], [7.069, 7.783, 17.953], [9.823, 0.651, 17.574], [10.229, 7.736, 21.51], [2.26, 7.736, 21.715], [4.152, 2.55, 15.766], [10.278, 2.487, 23.469], [7.838, 9.486, 23.519], [7.838, 5.98, 23.524], [5.694, 9.354, 18.132], [6.395, 9.485, 21.997], [0.632, 6.298, 16.192], [5.864, 6.014, 16.24], [2.588, 2.485, 23.53], [8.265, 7.801, 19.564], [8.233, 0.797, 19.38], [4.033, 5.931, 19.738], [2.589, 9.485, 23.53], [6.826, 9.401, 19.941], [3.733, 7.735, 23.107], [7.51, 0.734, 21.703], [4.98, 4.242, 21.519], [2.26, 0.735, 21.717], [1.544, 9.524, 19.937], [1.147, 2.484, 21.998], [6.926, 2.42, 19.934], [5.566, 5.924, 18.204], [7.061, 4.477, 18.033], [10.279, 9.481, 23.469], [8.984, 7.731, 23.096], [8.112, 4.163, 19.629], [7.837, 2.482, 23.518], [2.856, 0.795, 19.637], [3.147, 7.777, 19.569], [1.146, 9.484, 21.998], [0.583, 6.175, 18.209], [7.51, 4.235, 21.705], [1.917, 0.606, 17.855], [9.311, 2.585, 19.154], [1.459, 2.444, 19.84], [7.507, 7.732, 21.711], [3.733, 4.234, 23.106], [10.279, 5.982, 23.466], [8.983, 4.232, 23.094], [1.585, 6.001, 19.941], [1.516, 2.442, 15.962], [5.03, 5.985, 23.481], [4.124, 4.481, 17.748], [2.587, 5.985, 23.526], [3.006, 4.178, 19.533], [1.826, 7.818, 18.084], [6.863, 6.076, 19.967], [5.032, 9.487, 23.476], [6.393, 5.982, 22.002], [0.998, 2.277, 13.142], [4.436, 7.612, 15.236], [1.582, 4.263, 17.964], [9.712, 7.223, 14.33], [4.094, 9.699, 19.373], [9.619, 3.631, 16.697], [2.295, 5.883, 12.884], [8.307, 6.189, 16.514], [4.76, 9.947, 16.436], [3.163, 5.196, 14.81], [4.945, 2.711, 12.595], [5.838, 4.509, 14.298], [8.997, 10.553, 15.12], [9.744, 7.77, 18.062], [9.545, 2.237, 14.428], [5.86, 2.468, 17.474], [3.068, 0.662, 15.669]]}, "run_times": ["melt and quench of 2 cells with the learned potential PET-MAD, 64 runs (161 atoms): 1,931 to 5,747 s each on 4 vCPUs (AMD EPYC, Intel Xeon).", "r²SCAN relaxation in VASP, 128 runs (161 atoms): 1,063 to 5,224 s each on 16 vCPUs (AMD EPYC, Intel Xeon).", "HSE06 single point in VASP, 4 runs (161 atoms): 1,303 to 2,457 s each on 16 vCPUs (AMD EPYC, Intel Xeon)."]}